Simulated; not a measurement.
{"formula": "LaVS3", "space_group": "Pnma", "property": "a calculation that gave no result", "of": {"calculation": "magnetocrystalline anisotropy", "settings": {"functional": "r2SCAN", "self-consistent": false}}, "method": {"name": "magnetocrystalline anisotropy, for the crystal as relaxed in r²SCAN", "program": "dft"}, "notes": ["The remaining notes are on the crystal's structure and ground state.", "r²SCAN can choose the wrong magnetic order, or give one to a crystal that really has none."], "caution": "The crystal's structure or ground state is in some doubt; see the notes after the results.", "structure": {"cell": {"a": 7.829, "b": 3.833, "c": 13.278}, "sites": [["La", "4c", 0.0811, 0.25, 0.168], ["V", "4c", 0.361, 0.25, 0.9527], ["S", "4c", 0.2049, 0.25, 0.7912], ["S", "4c", 0.3298, 0.25, 0.5048], ["S", "4c", 0.4755, 0.25, 0.1126]], "relaxed_in": "r²SCAN", "starting_structure": "a calculated one from the Materials Project"}, "ground_state": {"method": "r²SCAN", "program": "dft", "energy_above_hull_meV_per_atom": 0, "magnetic_order": "ferromagnetic", "kind_of_order_is_decided_in_this_method": false}, "notes_on_the_results": {"notes": ["The anisotropy is not settled, since the spins' response to spin–orbit coupling comes out unstable. An unstable response may be the method's fault, or the calculated collinear order may be no minimum.", "The remaining notes are on the crystal's structure and ground state.", "The magnetic order is undecided, since the lowest states are too close to rank with confidence.", "The gap depends on the order: in r²SCAN and on the same k-points, another state, with opposed spins and no net moment, has a gap that is 0.15 eV wider.", "Without a U, the gap in r²SCAN of a compound with moments on an open d shell can be several times too narrow."]}, "run_times": {"this_calculation": ["r²SCAN single point with force-theorem magnetic anisotropy, stopped by an error, 3 runs (20 atoms, 42 k-points, spin-polarised): 54 s to 1.9 min each on 16 vCPUs (AMD EPYC), summing to 3.7 min."]}}